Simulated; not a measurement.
{"formula": "NaCuP2O7", "space_group": "Cc", "property": "effective masses", "method": {"name": "r²SCAN without spin–orbit coupling or phonons, as the bare bands' conductivity masses, averaged over each edge's carriers at 300 K", "program": "The DFT code and BoltzTraP2 26.3.1"}, "notes": ["A carrier's mass is the harmonic mean over directions.", "The distance to the next band is the least at one k-point, among the states within 0.1 eV of the edge.", "Coordinates of k are in the reciprocal axes of the conventional cell.", "The remaining notes are on the crystal's structure and ground state.", "In our tests on oxides and fluorides of Cu or Ag that is beyond divalent, the gap in r²SCAN was typically 45 to 65% narrower than HSE06's, which may itself be too wide."], "caution": "Some of these results are doubtful; see the notes after them.", "structure": {"cell": {"a": 15.682, "b": 5.156, "c": 8.123, "beta": 116.14}, "sites": [["Na", "4a", 0, 0.1427, 0], ["Cu", "4a", 0.2385, 0.0168, 0.2735], ["P", "4a", 0.1412, 0.3636, 0.4454], ["P", "4a", 0.3369, 0.3553, 0.6194], ["O", "4a", 0.059, 0.4616, 0.8847], ["O", "4a", 0.1433, 0.1634, 0.5897], ["O", "4a", 0.1448, 0.223, 0.2796], ["O", "4a", 0.24, 0.4748, 0.0408], ["O", "4a", 0.3327, 0.1843, 0.7709], ["O", "4a", 0.3334, 0.2011, 0.4534], ["O", "4a", 0.4229, 0.4798, 0.193]], "relaxed_in": "r²SCAN", "starting_structure": "a calculated one from the Materials Project"}, "values": {"electron_mass_mₑ": 4.6, "electron_masses_by_direction_mₑ": {"along c": 2.1, "along b": 8.8, "normal to the bc plane": 19}, "electron_density_of_states_mass_mₑ": 6.5, "effective_density_of_conduction_states_at_300_K_per_cm3": 4.2e+20, "conduction_bottom_at": "near k = (1, 0.39, 0)", "distance_to_the_next_conduction_band_eV": 0.27, "hole_mass_mₑ": 4.5, "hole_masses_by_direction_mₑ": {"along c": 1.8, "along b": 15, "normal to the bc plane": 41}, "hole_density_of_states_mass_mₑ": 6.8, "effective_density_of_valence_states_at_300_K_per_cm3": 4.4e+20, "valence_top_at": "Γ", "distance_to_the_next_valence_band_eV": 0.11}, "ground_state": {"method": "r²SCAN", "program": "dft", "energy_above_hull_meV_per_atom": 55, "magnetic_order": "none"}, "notes_on_the_results": {"notes": ["The gap of these bands, 1.06 eV, is well under HSE06's with spin–orbit coupling, 2.19, but HSE06 can overstate the gaps of such compounds, so either may be the nearer.", "The remaining notes are on the crystal's structure and ground state.", "Learned potentials relaxed some other structures of this formula and put them higher, and DFT didn't calculate them, so one may still be lower."], "on_the_method": {"known_error": "We have no test on bands as narrow as its electrons' and holes', whose masses depend strongly on the functional, and whose real carriers often hop as small polarons."}}, "run_times": {"this_property": ["r²SCAN single point with band energies, 5 runs (22 atoms, 36 k-points): from 16 s (bands at 305 k-points) to 39 s (bands at 320 k-points) on 16 vCPUs, summing to 2.0 min.", "r²SCAN single point with band energies (22 atoms, 36 k-points, bands at 1 k-point): 22 s on 4 vCPUs (Intel Xeon).", "BoltzTraP2, band interpolation and Boltzmann transport (22 atoms, 6 bands, 414 irreducible k-points): 5 s on 4 vCPUs (AMD EPYC).", "Together these used 35 vCPU-minutes."]}}